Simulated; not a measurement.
{"material": "amorphous Si₅₂B₂₉P₁₉ oxide", "nominal_atomic_percent": {"B": 9.83, "O": 66.1, "P": 6.44, "Si": 17.63}, "how_its_cells_were_made": "The learned potential PET-MAD-S 1.6 cooled 6 melts of about 99 atoms (starting temperature 4300 to 4500 K) at 120 K/ps, with its pressure corrected to DFT's, to 45% of their starting temperature, and then to 300 K in a few ps. VASP, in r²SCAN+rVV10 without spin, then relaxed each glass's atoms and volume at 0 K. Springs kept the hot anions from pairing. So fast a quench leaves more disorder than a real glass has, and the composition may really crystallise or unmix.", "cells": 6, "density": {"method": "The volume that VASP's r²SCAN+rVV10 gave after the learned potential's quench.", "known_error": "It was 4% from the measured density (root mean square) in 45 oxide glasses and dense films.", "g_per_cm3": 2.25}, "thermal_conductivity": {"method": "Calculated by the harmonic theory of Allen and Feldman, in r²SCAN+rVV10 without spin, by our plane-wave PAW DFT code. That relaxed each cell's atoms again at its volume, to 0.003 eV/Å, and found its force constants by perturbation theory, at 500 eV and Γ. They were interpolated to 4×4×4 wavevectors, with the long-ranged forces of the Born charges. A mode's diffusivity sums its couplings to the others by the heat flux, and we gave that sum's delta function a Gaussian's standard deviation of 1.6 to 1.7 meV, which is four spacings of the lower half of the modes. The modes have Bose–Einstein statistics, and the structure is frozen at every temperature. Anharmonicity, the long free paths of sound waves, any electrons' heat and a film's interfaces are left out.", "known_error": "It usually reads low, and it failed its check on films. For about 55 bulk oxide glasses at room temperature, it gave a median 0.8 of the measured value, and 0.65 to 1.1 for eight in ten. About a quarter of those were measured as diffusivities, which we multiplied by our own heat capacities. For 19 oxide and nitride films the median was 0.8 too, but that range was 0.5 to 1.6, and it predicted the changes between one laboratory's films no better than assuming none. In–Zn and In–Ga–Zn oxides read 0.45 to 0.75, and no oxide of Hf or Zr could be checked. Other temperatures are nearly unchecked, and the cold values can be much lower still, as Si₃N₄'s was at 100 K.", "numerical_tests": "In tests on three to fourteen oxide cells each, other k-points, a higher cutoff or HSE06 moved the value at 300 K by under 2%. Twice the atoms moved Al₂O₃'s by 2%, and SiO₂'s by −1 ± 8%. VASP's force constants, with our own sum, agreed within 3% in two cells.", "cautions": ["Some of these results are doubtful; see the notes after them."], "at_300_k_w_per_m_k": 0.767, "its_standard_error_over_the_cells": 0.04, "by_cell_at_300_k_w_per_m_k": {"1": 0.621, "2": 0.873, "3": 0.711, "4": 0.781, "5": 0.877, "6": 0.739}, "thermal_diffusivity_at_300_k_mm2_per_s": 0.449, "by_temperature_w_per_m_k": {"100 K": 0.385, "150 K": 0.528, "200 K": 0.631, "250 K": 0.708, "300 K": 0.767, "400 K": 0.852, "500 K": 0.908, "600 K": 0.946}, "notes_on_the_results": {"cautions": ["In cells 2 and 3, some interpolated modes away from Γ are imaginary, and are left out."]}}, "minimum_thermal_conductivity": {"method": "Cahill and Pohl's formula, for comparison, with the speeds of sound from Voigt's averages of VASP's r²SCAN+rVV10 elastic constants. For those a learned potential proposed how the ions follow a strain.", "known_error": "For about 75 oxides and nitrides, the value at 300 K was a median 1.0 times the measured one, and 0.7 to 1.6 for eight in ten. Such cells' Young's moduli average about a fifth under the measured ones, so the speeds are probably a tenth low.", "longitudinal_and_transverse_speeds_km_per_s": [5.3, 3.19], "at_300_k_w_per_m_k": 1.0, "at_high_temperature_w_per_m_k": 1.1}, "thermodynamics": {"method": "Our harmonic sums over the same r²SCAN+rVV10 modes of our DFT code, at constant volume.", "known_error": "They weren't checked against measurements. They leave out anharmonicity, expansion, the glass transition and the configurational entropy.", "heat_capacity_j_per_g_k": {"100 K": 0.274, "150 K": 0.423, "200 K": 0.552, "250 K": 0.663, "300 K": 0.759, "400 K": 0.909, "500 K": 1.02, "600 K": 1.09}, "vibrational_entropy_at_300_k_j_per_k_and_mole_of_atoms": 13.7, "zero_point_energy_mev_per_atom": 112.0}, "vibrations": {"method": "Our sums over the same harmonic r²SCAN+rVV10 modes and Allen–Feldman diffusivities of our DFT code, with the cells pooled. A participation ratio is 1 where all atoms share a mode's energy equally.", "known_error": "They weren't checked against measurements. In four cells of various glasses, VASP's wavenumbers agreed within about 5 cm⁻¹ (root mean square). So small a cell describes the lowest band poorly, and overstates a localised mode's participation ratio.", "columns": ["per cent of the modes", "their mean diffusivity in mm²/s", "per cent of the conductivity at 300 K", "their mean participation ratio at Γ", "per cent of the infrared intensity at Γ, by the Born charges of every cell"], "by_wavenumber_per_cm": {"0 to 100": [6.6, 0.787, 20.3, 0.45, 0.0], "100 to 200": [11.0, 0.639, 26.7, 0.46, 0.2], "200 to 300": [10.2, 0.504, 18.0, 0.44, 0.6], "300 to 400": [11.2, 0.396, 13.9, 0.45, 2.6], "400 to 500": [10.7, 0.31, 9.0, 0.45, 6.7], "500 to 600": [6.8, 0.24, 3.7, 0.37, 4.6], "600 to 700": [6.7, 0.24, 3.0, 0.27, 4.0], "700 to 800": [5.6, 0.282, 2.3, 0.31, 4.1], "800 to 900": [4.9, 0.134, 0.8, 0.2, 4.4], "900 to 1000": [4.6, 0.093, 0.4, 0.14, 9.7], "1000 to 1100": [6.3, 0.17, 0.7, 0.16, 22.3], "1100 to 1200": [6.3, 0.234, 0.7, 0.2, 17.4], "1200 to 1300": [3.3, 0.19, 0.2, 0.13, 6.5], "1300 to 1400": [3.5, 0.156, 0.1, 0.09, 8.9], "1400 to 1500": [1.9, 0.256, 0.1, 0.07, 7.0], "1500 to 1600": [0.4, 0.142, 0.0, 0.05, 0.9]}}, "dielectric_response": {"method": "Perturbation theory in r²SCAN+rVV10 by our DFT code, on a shifted 2×2×2 mesh, with the ions' part from the harmonic modes at Γ. One soft mode can dominate that part in a cell, so these are medians over every cell.", "known_error": "These weren't themselves checked against measurements. In 356 oxide cells both constants were a median 2% above those of a method in VASP, whose static constant erred by about 25% against measured oxides. That one was 1.6 to 1.8 times too high for five of nine films with much La or Zr, and only 0.4 to 0.6 of the four highest measured constants, those of Nb₂O₅, SrTa₂O₆, LaLuO₃ and a bismuth borate.", "electronic_dielectric_constant": 2.21, "static_dielectric_constant": 4.04, "mean_born_charges_e": {"B": 2.32, "O": -1.57, "P": 3.43, "Si": 3.27}}, "run_times": ["r²SCAN+rVV10 relaxation, perturbation theory with a field and Allen–Feldman sums in our DFT code, 6 runs (97 to 100 atoms): 351 to 416 s each on 16 vCPUs (AMD EPYC)."]}